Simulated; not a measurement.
{"formula": "Ti3Ru2Zn", "space_group": "P4/mmm", "property": "Mössbauer parameters", "of": {"nucleus": "99Ru"}, "method": {"name": "r²SCAN", "program": "dft", "known_error": "In our tests its isomer shifts missed 11 measured ones by 0.06 mm/s on average, of a range of 1.9."}, "notes": ["The parameters are for atoms at rest. Velocities are for the γ ray of 89.4 keV. The coupling is eQVzz, for the excited level's tabulated quadrupole moment Q of +231 mb (Stone, IAEA, INDC(NDS)-0833, 2021).", "The isomer shift is against Ru metal, from the density at the nucleus by a straight line that is fitted to the measured shifts of 11 sites. Four of those are complex ions, which we calculated in salts of our own choice. We haven't compared this nucleus's calculated couplings with measured ones."], "values": {"sites": {"Ru": {"isomer_shift_mm_per_s": 0.08, "quadrupole_coupling_mm_per_s": -0.02, "Vzz_1e21_V_per_m2": -0.2, "asymmetry": 0, "Vzz_axis": "along c"}}}, "structure": {"cell": {"a": 3.087, "c": 9.237}, "sites": [["Ti", "1a", 0, 0, 0], ["Ti", "2g", 0, 0, 0.3272], ["Ru", "2h", 0.5, 0.5, 0.1669], ["Zn", "1d", 0.5, 0.5, 0.5]], "relaxed_in": "r²SCAN", "starting_structure": "a calculated one from the Alexandria database"}, "ground_state": {"method": "r²SCAN", "program": "dft", "energy_above_hull_meV_per_atom": 18, "magnetic_order": "none"}, "notes_on_the_results": {"notes": ["By Löwdin's projections, Ru's d orbitals hold 7.43 electrons, and dxy + dx²−y² − (dxz + dyz)/2 − dz² is −0.02, with z along the axis of Vzz. These counts move charge from anions to cations, so they compare only between sites with like neighbours, and to about 0.03 electron. A positive imbalance makes Vzz more positive, but uneven p orbitals, which aren't counted, often outweigh it."]}, "run_times": {"this_property": ["r²SCAN single point with electric field gradients (6 atoms, 4,332 k-points): 11 s on 16 vCPUs (AMD EPYC).", "r²SCAN single point with electric field gradients (6 atoms, 2,250 k-points): 16 s on 4 vCPUs (AMD EPYC).", "r²SCAN single point (6 atoms, 972 k-points): 14 s on 4 vCPUs (AMD EPYC).", "Together these used 4.9 vCPU-minutes."]}}